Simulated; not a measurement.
{"series": "Guests as interstitials at the Σ7 (21-30) twin boundary of TaN (WC type)", "what_changes": "the guest", "about": "These values are gathered from the members' own records, and the series may have further members that aren't given here. A pair of members is compared in the methods that have both. The methods disagree on it if two put it in opposite orders, each by more than any stated margin, and it's otherwise too close to tell if one is within that margin. Signs are counted likewise. A percentage is null where the mean size is within the margin. Agreement between methods doesn't show that they're right.", "quantities": [{"quantity": "segregation energy, in eV: the guest's lowest form at the boundary less its lowest in the bulk, so negative where it's bound", "methods_and_checks": [{"for": ["O as an interstitial"], "about": "r²SCAN relaxations, from a learned potential's search, with the other methods as single points on those structures, scaled to their own lattices. They're at 0 K, with one guest in a small periodic cell. A guest is kept to its named sort of site, in the bulk too, though it may prefer another. In our tests on 6 cases in conducting compounds, twice the area moved the lowest segregation energy by 0.03 eV on average (3% of the mean size, and at most 0.05 eV), and the change in the work of separation by 0.02 eV on average (2% of the mean size, and at most 0.03 eV). Harder searches on other potentials found a form over 0.05 eV lower, in the bulk or at the boundary, in 1 of 20 random cases, and on the faces in 1 of 20. The wider cells were of NiAl, RuAl and TiN, the searches were in those, ZrN and TaN, and neither had a silicide or an antisite. An added guest in a conducting compound has many forms. Too few measurements could be compared to pass or fail our segregation energies in conducting compounds. Against the only one, a loosely measured free energy in NiAl, r²SCAN bound the guest too strongly, by 438% of the measured size."}, {"for": ["Cu as an interstitial"], "about": "r²SCAN relaxations, from a learned potential's search, with the other methods as single points on those structures, scaled to their own lattices. They're at 0 K, with one guest in a small periodic cell. A guest is kept to its named sort of site, in the bulk too, though it may prefer another. In our tests on 6 cases in conducting compounds, twice the area moved the lowest segregation energy by 0.03 eV on average (3% of the mean size, and at most 0.05 eV), and the change in the work of separation by 0.02 eV on average (2% of the mean size, and at most 0.03 eV). Harder searches on other potentials found a form over 0.05 eV lower, in the bulk or at the boundary, in 1 of 20 random cases, and on the faces in 1 of 20. The wider cells were of NiAl, RuAl and TiN, the searches were in those, ZrN and TaN, and neither had a silicide or an antisite. An added guest in a conducting compound has many forms. The perfect crystal's energy, from which a segregation energy counts, is corrected to a cell of 432 sites, by r²SCAN's change there, in every method. Too few measurements could be compared to pass or fail our segregation energies in conducting compounds. Against the only one, a loosely measured free energy in NiAl, r²SCAN bound the guest too strongly, by 438% of the measured size."}], "members": [{"member": "O as an interstitial", "r²SCAN": -4.0, "PBEsol": -4.01, "RPBE": -3.63}, {"member": "Cu as an interstitial", "note": "In a form that counts at the boundary, the pushed N atom lies 4.6 Å from the guest. So they're nearly two separate defects, which may gain more by parting further than was allowed.", "r²SCAN": -6.21, "PBEsol": -5.98, "RPBE": -5.84}], "agreement": {"margin": 0.05, "all methods": {"on_each_member's_sign": {"agree": 2, "disagree": 0}, "on_each_pair's_order": {"agree": 1, "disagree": 0}}, "PBEsol against r²SCAN": {"on_each_member's_sign": {"agree": 2, "disagree": 0}, "on_each_pair's_order": {"agree": 1, "disagree": 0}, "mean_difference": 0.11, "mean_absolute_difference_as_percent_of_the_mean_size": 2.4, "mean_absolute_difference_in_changes_between_members_as_percent_of_their_mean_size": 10.9}, "RPBE against r²SCAN": {"on_each_member's_sign": {"agree": 2, "disagree": 0}, "on_each_pair's_order": {"agree": 1, "disagree": 0}, "mean_difference": 0.37, "mean_absolute_difference_as_percent_of_the_mean_size": 7.2, "mean_absolute_difference_in_changes_between_members_as_percent_of_their_mean_size": 0.0}}}, {"quantity": "change in the ideal work of separation, in eV for each guest, when the boundary is parted into two free faces, with the guest in its lowest form on or just under either face", "methods_and_checks": ["r²SCAN relaxations, from a learned potential's search, with the other methods as single points on those structures, scaled to their own lattices. They're at 0 K, with one guest in a small periodic cell. A guest is kept to its named sort of site, in the bulk too, though it may prefer another. In our tests on 6 cases in conducting compounds, twice the area moved the lowest segregation energy by 0.03 eV on average (3% of the mean size, and at most 0.05 eV), and the change in the work of separation by 0.02 eV on average (2% of the mean size, and at most 0.03 eV). Harder searches on other potentials found a form over 0.05 eV lower, in the bulk or at the boundary, in 1 of 20 random cases, and on the faces in 1 of 20. The wider cells were of NiAl, RuAl and TiN, the searches were in those, ZrN and TaN, and neither had a silicide or an antisite. An added guest in a conducting compound has many forms. Too few measurements could be compared to pass or fail our changes to cohesion in conducting compounds. r²SCAN had the right sign for 0 of 2 guests that mechanical tests find to strengthen NiAl's boundaries, or for 2 of 2 with the guest left where the cut finds it. No other compound was checked."], "members": [{"member": "O as an interstitial", "note": "In r²SCAN, PBEsol and RPBE, on the faces, the cell without the guest is magnetic, and the guest can change its moments. ", "r²SCAN": -1.84, "PBEsol": -1.84, "RPBE": -2.16}, {"member": "Cu as an interstitial", "note": "In a form that counts at the boundary, the pushed N atom lies 4.6 Å from the guest. So they're nearly two separate defects, which may gain more by parting further than was allowed. Relaxed again without the guest, the host of the lowest form on the faces ends in another form, 0.38 eV below the clean parted cell in r²SCAN. The guest's energies there count from that host. If it takes that form only once the guest has gone, they're too high by as much. In r²SCAN, PBEsol and RPBE, on the faces, the cell without the guest is magnetic, and the guest can change its moments. ", "r²SCAN": -1.83, "PBEsol": -1.88, "RPBE": -2.12}], "agreement": {"margin": 0.05, "all methods": {"on_each_member's_sign": {"agree": 2, "disagree": 0}, "on_each_pair's_order": {"agree": 0, "disagree": 0, "too_close_to_tell": 1}}, "PBEsol against r²SCAN": {"on_each_member's_sign": {"agree": 2, "disagree": 0}, "on_each_pair's_order": {"agree": 0, "disagree": 0, "too_close_to_tell": 1}, "mean_difference": -0.025, "mean_absolute_difference_as_percent_of_the_mean_size": 1.4, "mean_absolute_difference_in_changes_between_members_as_percent_of_their_mean_size": null}, "RPBE against r²SCAN": {"on_each_member's_sign": {"agree": 2, "disagree": 0}, "on_each_pair's_order": {"agree": 0, "disagree": 0, "too_close_to_tell": 1}, "mean_difference": -0.305, "mean_absolute_difference_as_percent_of_the_mean_size": 16.6, "mean_absolute_difference_in_changes_between_members_as_percent_of_their_mean_size": null}}}]}